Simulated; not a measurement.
{"formula": "Ti2Pd9Ge", "space_group": "P4/mmm", "property": "electric field gradients and quadrupole couplings", "method": {"name": "r²SCAN", "program": "our DFT code", "known_error": "In our tests on 74 crystals, 83 quadrupole couplings of various elements lay typically 10% from the measured ones, and within 25% four times in five, though small ones can be far off."}, "notes": ["The gradients are for atoms at rest. Vzz is the tensor's principal value of largest size. A coupling is the size of eQVzz/h, for the isotope's tabulated quadrupole moment Q (Stone, IAEA, INDC(NDS)-0833, 2021). A site's number counts its element's sites in the structure's order.", "At Pd1, Pd2, Pd3 and Pd4, a coarser mesh of k-points may change the gradient by up to a quarter, or by 0.04 × 10²¹ V/m² where it is small."], "caution": "Some of these results are doubtful; see the notes after them.", "values": {"sites": {"Ti": {"Vzz_1e21_V_per_m2": 0.28, "asymmetry": 0.0, "Vzz_axis": "along c", "isotope": "49Ti", "quadrupole_coupling_size_MHz": 1.65, "highest_NQR_line_MHz": 0.354}, "Pd1": {"Vzz_1e21_V_per_m2": -9.65, "asymmetry": 0.0, "isotope": "105Pd", "quadrupole_coupling_size_MHz": 154, "highest_NQR_line_MHz": 46.2}, "Pd2": {"Vzz_1e21_V_per_m2": -7.63, "asymmetry": 0.13, "isotope": "105Pd", "quadrupole_coupling_size_MHz": 122, "highest_NQR_line_MHz": 36.4}, "Pd3": {"Vzz_1e21_V_per_m2": -8.12, "asymmetry": 0.0, "isotope": "105Pd", "quadrupole_coupling_size_MHz": 130, "highest_NQR_line_MHz": 38.9}, "Pd4": {"Vzz_1e21_V_per_m2": -9.58, "asymmetry": 0.22, "isotope": "105Pd", "quadrupole_coupling_size_MHz": 153, "highest_NQR_line_MHz": 45.4}, "Ge": {"Vzz_1e21_V_per_m2": null}}}, "structure": {"cell": {"a": 3.893, "c": 11.689}, "sites": [["Ti", "2g", 0, 0, 0.3329], ["Pd", "1c", 0.5, 0.5, 0], ["Pd", "2e", 0, 0.5, 0.5], ["Pd", "2h", 0.5, 0.5, 0.334], ["Pd", "4i", 0, 0.5, 0.1695], ["Ge", "1a", 0, 0, 0]], "relaxed_in": "r²SCAN", "starting_structure": "a guess, made by putting other elements into a known structure and scaling its cell"}, "ground_state": {"method": "r²SCAN", "program": "our DFT code", "energy_above_hull_meV_per_atom": 26, "magnetic_order": "none"}, "notes_on_the_results": {"notes": ["In 10²¹ V/m², Vzz comes out as +0.29 (asymmetry 0.00) at Ge. That isn't given as a value, since it changes much with the k-points.", "At Ti, a coarser mesh of k-points changes the gradient by 14%.", "The gradient at Pd1, Pd2, Pd3 and Pd4 is what is left of large parts that cancel. In our repeats of gradients over 0.3 × 10²¹ V/m² that passed our other checks, our DFT code's and VASP's sizes differed by over a quarter at 3 of 36 sites of Pd and 12 of 55 of Pt."]}, "run_times": {"this_property": ["Our DFT code, r²SCAN single point with electric field gradients (12 atoms, 1,024 k-points): 14 s on 16 vCPUs (Intel Xeon).", "Our DFT code, r²SCAN single point with electric field gradients (12 atoms, 486 k-points): 35 s on 4 vCPUs (Intel Xeon).", "Together these used 6.1 vCPU-minutes."]}}